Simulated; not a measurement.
{"formula": "La3RuSn", "space_group": "Pm", "property": "electric field gradients and quadrupole couplings", "method": {"name": "r²SCAN", "program": "dft", "known_error": "In our tests on 74 crystals, none a known magnet or with a U, 83 quadrupole couplings lay typically 10% from the measured ones, but small ones can be far off, and in four salts with nearly degenerate d orbitals Fe's Mössbauer splittings were mostly 1.6 to 3 times too large."}, "notes": ["The gradients are for atoms at rest. Vzz is the tensor's principal value of largest size. A coupling is the size of eQVzz/h, for the isotope's tabulated quadrupole moment Q (Stone, IAEA, INDC(NDS)-0833, 2021). A site's number counts its element's sites in the structure's order.", "Spin–orbit coupling is left out, which can move the gradients at and beside Sn. In our tests it moved some heavy elements' by next to nothing, and Bi's in Bi₂Se₃ by over half.", "The gradients are those of the magnetic state, whose order, uneven filling of the orbitals or slight distortion can give a site a gradient or an asymmetry that the structure's symmetry forbids. Where it makes a site's atoms differ, the largest is given. An NQR line leaves out the hyperfine field of that order, which would split it."], "caution": "Some of these results are doubtful; see the notes after them.", "structure": {"cell": {"a": 8.479, "b": 4.77, "c": 8.607, "beta": 118.33}, "sites": [["La", "1a", 0, 0, 0], ["La", "1a", 0.1701, 0, 0.5585], ["La", "1a", 0.5582, 0, 0.1509], ["La", "1b", 0.3272, 0.5, 0.3194], ["La", "1b", 0.5923, 0.5, 0.8354], ["La", "1b", 0.8239, 0.5, 0.5861], ["Ru", "1a", 0.4466, 0, 0.4274], ["Ru", "1a", 0.7223, 0, 0.7372], ["Sn", "1b", 0.2411, 0.5, 0.8894], ["Sn", "1b", 0.8992, 0.5, 0.2505]], "relaxed_in": "r²SCAN", "starting_structure": "a calculated one from the Open Quantum Materials Database"}, "values": {"sites": {"La1": {"Vzz_1e21_V_per_m2": 27.8, "asymmetry": 0.24, "Vzz_axis": "towards a neighbouring Ru", "isotope": "139La", "quadrupole_coupling_size_MHz": 139, "highest_NQR_line_MHz": 29.5}, "La2": {"Vzz_1e21_V_per_m2": 11.4, "asymmetry": 0.05, "Vzz_axis": "along a", "isotope": "139La", "quadrupole_coupling_size_MHz": 57.0, "highest_NQR_line_MHz": 12.2}, "La3": {"Vzz_1e21_V_per_m2": 11.9, "asymmetry": 0.14, "Vzz_axis": "along c", "isotope": "139La", "quadrupole_coupling_size_MHz": 59.1, "highest_NQR_line_MHz": 12.6}, "La4": {"Vzz_1e21_V_per_m2": 25.6, "asymmetry": 0.27, "Vzz_axis": "along b", "isotope": "139La", "quadrupole_coupling_size_MHz": 128, "highest_NQR_line_MHz": 27.2}, "La5": {"Vzz_1e21_V_per_m2": -3.12, "asymmetry": 0.99, "isotope": "139La", "quadrupole_coupling_size_MHz": 15.5, "highest_NQR_line_MHz": 2.98}, "La6": {"Vzz_1e21_V_per_m2": 2.61, "asymmetry": 0.53, "Vzz_axis": "at 59° to its shortest bond (to Ru)", "isotope": "139La", "quadrupole_coupling_size_MHz": 13.0, "highest_NQR_line_MHz": 2.7}, "Ru1": {"Vzz_1e21_V_per_m2": 14.4, "asymmetry": 0.3, "isotope": "101Ru", "quadrupole_coupling_size_MHz": 160, "highest_NQR_line_MHz": 47.2}, "Ru2": {"Vzz_1e21_V_per_m2": -10.8, "asymmetry": 0.58, "isotope": "101Ru", "quadrupole_coupling_size_MHz": 120, "highest_NQR_line_MHz": 34.0}, "Sn1": {"Vzz_1e21_V_per_m2": -3.53, "asymmetry": 0.26}, "Sn2": {"Vzz_1e21_V_per_m2": -3.06, "asymmetry": 0.06}}}, "ground_state": {"method": "r²SCAN", "program": "dft", "energy_above_hull_meV_per_atom": 26, "magnetic_order": "ferromagnetic", "kind_of_order_is_decided_in_this_method": false}, "notes_on_the_results": {"notes": ["At Ru1, Ru2, Sn1 and Sn2, a coarser mesh of k-points may change the gradient by up to a quarter, or by 0.04 × 10²¹ V/m² where it is small.", "Where the asymmetry is near 1, Vzz's sign and axis say little.", "The remaining notes are on the crystal's structure and ground state.", "The crystal lies 26 meV per atom above another structure of this formula, one built by analogy with a form of La₃RhSn, in space group Pnma.", "The magnetic order is undecided, since a rougher run with opposed spins, which are slight within the atomic spheres, ended near or below parallel spins and wasn't followed up. DFT often gives a metal weak moments that the real one lacks, so this one's may not be real."]}, "run_times": {"this_property": ["r²SCAN single point with electric field gradients, 2 runs (10 atoms, spin-polarised): 2.9 min (672 k-points) and 6.5 min (1,296 k-points) on 16 vCPUs (AMD EPYC)."]}}